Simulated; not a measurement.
{"material": "amorphous Ge₀.₆Zr₀.₄O₂ on GaN", "family": "amorphous insulators on GaN and silicon carbide", "design": {"channel": "GaN", "host": "Ge", "guest": "Zr", "share": 0.4, "nitrogen": 0}, "what": "one periodic stack of amorphous Ge₀.₆Zr₀.₄O₂ and GaN(0001), with two interfaces", "formula": "Ga120Zr15Ge23H18N120O85", "method": "Quenched from the melt with the learned potential PET-MAD, and partly relaxed in r²SCAN with the channel's inner planes held. The barriers use this stack's line-up, HSE06 edges for the channel, and dielectric-dependent PBE0 edges for the vibrating glass. The channel is two mirrored halves, whose backs are capped with hydrogen and face each other across a gap.", "check_against_measurements": {"summary": "Barriers for holes were compared with 18 photoemission values from three groups, mostly of simple oxides on GaN. A change of insulator within one group's values was 0.63 eV off, against 1.03 eV for predicting no change, but among the metal oxides alone it was hardly better than predicting no change. Barriers for electrons failed the same check (1.6 eV off, no better than no change), and oxynitrides, the interface's own dipole and the other properties are unchecked.", "properties": {"barrier for holes": {"bar": "missed, with an error in a change of 0.63 eV, where 0.5 was allowed and predicting no change gives 1.03", "least_change_taken_as_resolved": "0.65 eV"}}, "failed": {"barrier for electrons": "an error in a change of 1.63 eV, against a bar of 0.50 and 1.60 for predicting no change"}}, "known_limit": "Against 12 measured cases on GaN and SiC, ten of this method's conduction edges were within about 0.8 eV, as often high as low. MgO's was about 3 eV too low, and that of an oxide of Al and Ti 1.5 eV too high. So a change in the barrier for electrons between insulators was no better than predicting none.", "caveats": ["By our own rule, a cell is partly crystallised if its cations' strongest Bragg peak is over half a perfect crystal's. Glassy ones have 0.15 to 0.4 of it, and some lie between.", "The hybrid's gaps of these glasses can miss those of real films by about 2 eV either way. Silica's is 9.9 eV against a measured 8.9 (Afanas'ev and Stesmans, 2000), and MgO's barriers on GaN are 2.3 eV for holes and 0.1 for electrons, against a measured 1.2 and 2.8 (Supardan and colleagues, 2019)."], "quench_ps": 13.8, "partly_crystallised": false, "strongest_bragg_peak_of_the_cations": 0.278, "barriers_ev": {"electrons": 1.467, "holes": 1.714}, "r2scan_gap_at_one_k_point_ev": 2.238, "largest_force_left_ev_angstrom": 0.068, "structure_from_learned_potential": {"lattice_angstrom": [[9.567, 5.524, 0.0], [-9.567, 5.524, 0.0], [0.0, 0.0, 46.845]], "sites_fractional": [["Ga", 0.0018, 0.5006, 0.598], ["Ga", 0.1696, 0.8335, 0.5988], ["Ga", 0.001, 0.9973, 0.6019], ["Ga", 0.1627, 0.3291, 0.599], ["Ga", 0.3339, 0.669, 0.6003], ["Ga", 0.336, 0.1647, 0.5982], ["Ga", 0.5014, 0.4989, 0.5991], ["Ga", 0.6663, 0.8303, 0.5989], ["Ga", 0.5009, 0.9988, 0.5963], ["Ga", 0.6671, 0.3334, 0.5971], ["Ga", 0.8328, 0.6642, 0.5976], ["Ga", 0.8363, 0.1683, 0.5982], ["N", 0.1677, 0.6665, 0.5849], ["N", 0.3359, 0.9998, 0.584], ["N", 0.1657, 0.1621, 0.5864], ["N", 0.3316, 0.4992, 0.587], ["N", 0.5021, 0.8325, 0.5848], ["N", 0.5014, 0.333, 0.5841], ["N", 0.6652, 0.6645, 0.5843], ["N", 0.8369, 0.0012, 0.5867], ["N", 0.6688, 0.1664, 0.585], ["N", 0.8337, 0.498, 0.5849], ["N", 0.0024, 0.8344, 0.5858], ["N", 0.9988, 0.3326, 0.584], ["Ga", 0.1673, 0.6669, 0.5437], ["Ga", 0.3333, 1.0, 0.543], ["Ga", 0.1659, 0.1654, 0.5442], ["Ga", 0.3331, 0.5002, 0.5445], ["Ga", 0.5002, 0.8324, 0.5434], ["Ga", 0.4999, 0.3335, 0.5431], ["Ga", 0.6661, 0.6661, 0.5433], ["Ga", 0.8344, 0.0, 0.5442], ["Ga", 0.6672, 0.1667, 0.5431], ["Ga", 0.8337, 0.5, 0.5432], ["Ga", 0.0008, 0.8343, 0.544], ["Ga", 0.9999, 0.3334, 0.5431], ["N", 0.0, 0.5, 0.5298], ["N", 0.1667, 0.8333, 0.5298], ["N", 0.0, 0.0, 0.5298], ["N", 0.1667, 0.3333, 0.5298], ["N", 0.3333, 0.6667, 0.5298], ["N", 0.3333, 0.1667, 0.5298], ["N", 0.5, 0.5, 0.5298], ["N", 0.6667, 0.8333, 0.5298], ["N", 0.5, 0.0, 0.5298], ["N", 0.6667, 0.3333, 0.5298], ["N", 0.8333, 0.6667, 0.5298], ["N", 0.8333, 0.1667, 0.5298], ["Ga", 0.0, 0.5, 0.4881], ["Ga", 0.1667, 0.8333, 0.4881], ["Ga", 0.0, 0.0, 0.4881], ["Ga", 0.1667, 0.3333, 0.4881], ["Ga", 0.3333, 0.6667, 0.4881], ["Ga", 0.3333, 0.1667, 0.4881], ["Ga", 0.5, 0.5, 0.4881], ["Ga", 0.6667, 0.8333, 0.4881], ["Ga", 0.5, 0.0, 0.4881], ["Ga", 0.6667, 0.3333, 0.4881], ["Ga", 0.8333, 0.6667, 0.4881], ["Ga", 0.8333, 0.1667, 0.4881], ["N", 0.1667, 0.6667, 0.4744], ["N", 0.3333, 1.0, 0.4744], ["N", 0.1667, 0.1667, 0.4744], ["N", 0.3333, 0.5, 0.4744], ["N", 0.5, 0.8333, 0.4744], ["N", 0.5, 0.3333, 0.4744], ["N", 0.6667, 0.6667, 0.4744], ["N", 0.8333, 1.0, 0.4744], ["N", 0.6667, 0.1667, 0.4744], ["N", 0.8333, 0.5, 0.4744], ["N", 0.0, 0.8333, 0.4744], ["N", 1.0, 0.3333, 0.4744], ["Ga", 0.1667, 0.6667, 0.4326], ["Ga", 0.3333, 1.0, 0.4326], ["Ga", 0.1667, 0.1667, 0.4326], ["Ga", 0.3333, 0.5, 0.4326], ["Ga", 0.5, 0.8333, 0.4326], ["Ga", 0.5, 0.3333, 0.4326], ["Ga", 0.6667, 0.6667, 0.4326], ["Ga", 0.8333, 1.0, 0.4326], ["Ga", 0.6667, 0.1667, 0.4326], ["Ga", 0.8333, 0.5, 0.4326], ["Ga", 0.0, 0.8333, 0.4326], ["Ga", 1.0, 0.3333, 0.4326], ["N", 0.0, 0.5, 0.419], ["N", 0.1667, 0.8333, 0.419], ["N", 0.0, 0.0, 0.419], ["N", 0.1667, 0.3333, 0.419], ["N", 0.3333, 0.6667, 0.419], ["N", 0.3333, 0.1667, 0.419], ["N", 0.5, 0.5, 0.419], ["N", 0.6667, 0.8333, 0.419], ["N", 0.5, 0.0, 0.419], ["N", 0.6667, 0.3333, 0.419], ["N", 0.8333, 0.6667, 0.419], ["N", 0.8333, 0.1667, 0.419], ["Ga", 0.0, 0.5, 0.3772], ["Ga", 0.1667, 0.8333, 0.3772], ["Ga", 0.0, 0.0, 0.3772], ["Ga", 0.1667, 0.3333, 0.3772], ["Ga", 0.3333, 0.6667, 0.3772], ["Ga", 0.3333, 0.1667, 0.3772], ["Ga", 0.5, 0.5, 0.3772], ["Ga", 0.6667, 0.8333, 0.3772], ["Ga", 0.5, 0.0, 0.3772], ["Ga", 0.6667, 0.3333, 0.3772], ["Ga", 0.8333, 0.6667, 0.3772], ["Ga", 0.8333, 0.1667, 0.3772], ["N", 0.1667, 0.6667, 0.3635], ["N", 0.3333, 1.0, 0.3635], ["N", 0.1667, 0.1667, 0.3635], ["N", 0.3333, 0.5, 0.3635], ["N", 0.5, 0.8333, 0.3635], ["N", 0.5, 0.3333, 0.3635], ["N", 0.6667, 0.6667, 0.3635], ["N", 0.8333, 1.0, 0.3635], ["N", 0.6667, 0.1667, 0.3635], ["N", 0.8333, 0.5, 0.3635], ["N", 0.0, 0.8333, 0.3635], ["N", 1.0, 0.3333, 0.3635], ["H", 0.3333, 1.0, 0.3417], ["H", 0.1667, 0.1667, 0.3417], ["H", 0.3333, 0.5, 0.3417], ["H", 0.5, 0.8333, 0.3417], ["H", 0.6667, 0.6667, 0.3417], ["H", 0.6667, 0.1667, 0.3417], ["H", 0.8333, 0.5, 0.3417], ["H", 0.0, 0.8333, 0.3417], ["H", 1.0, 0.3333, 0.3417], ["Ga", 0.9949, 0.5068, 0.9974], ["Ga", 0.1697, 0.8357, 1.0], ["Ga", 0.9998, 0.0032, 0.0001], ["Ga", 0.1657, 0.3337, 0.0009], ["Ga", 0.3251, 0.6606, 0.9975], ["Ga", 0.3338, 0.1692, 0.9996], ["Ga", 0.5001, 0.5031, 0.0007], ["Ga", 0.6629, 0.8367, 0.0012], ["Ga", 0.5003, 0.0014, 0.0014], ["Ga", 0.6687, 0.3376, 0.0019], ["Ga", 0.8326, 0.6719, 0.0029], ["Ga", 0.8344, 0.1652, 0.9962], ["N", 0.1633, 0.6645, 0.0134], ["N", 0.3345, 0.0034, 0.0141], ["N", 0.1682, 0.1682, 0.014], ["N", 0.3323, 0.5012, 0.0137], ["N", 0.4916, 0.8294, 0.0128], ["N", 0.5002, 0.3365, 0.014], ["N", 0.6647, 0.6716, 0.0151], ["N", 0.8313, 0.0017, 0.0136], ["N", 0.6716, 0.1697, 0.0135], ["N", 0.8324, 0.5038, 0.0145], ["N", 0.0031, 0.8373, 0.0136], ["N", 0.9955, 0.3368, 0.0113], ["Ga", 0.1662, 0.6658, 0.0547], ["Ga", 0.3333, 0.0006, 0.0554], ["Ga", 0.1674, 0.1669, 0.0553], ["Ga", 0.3333, 0.5007, 0.0551], ["Ga", 0.498, 0.8319, 0.055], ["Ga", 0.4997, 0.3336, 0.0554], ["Ga", 0.666, 0.6672, 0.056], ["Ga", 0.8333, 0.0009, 0.0551], ["Ga", 0.6685, 0.1671, 0.0551], ["Ga", 0.834, 0.5003, 0.0558], ["Ga", 0.0013, 0.8345, 0.0553], ["Ga", 0.9983, 0.3338, 0.054], ["N", 0.0, 0.5, 0.0691], ["N", 0.1667, 0.8333, 0.0691], ["N", 0.0, 0.0, 0.0691], ["N", 0.1667, 0.3333, 0.0691], ["N", 0.3333, 0.6667, 0.0691], ["N", 0.3333, 0.1667, 0.0691], ["N", 0.5, 0.5, 0.0691], ["N", 0.6667, 0.8333, 0.0691], ["N", 0.5, 0.0, 0.0691], ["N", 0.6667, 0.3333, 0.0691], ["N", 0.8333, 0.6667, 0.0691], ["N", 0.8333, 0.1667, 0.0691], ["Ga", 0.0, 0.5, 0.1109], ["Ga", 0.1667, 0.8333, 0.1109], ["Ga", 0.0, 0.0, 0.1109], ["Ga", 0.1667, 0.3333, 0.1109], ["Ga", 0.3333, 0.6667, 0.1109], ["Ga", 0.3333, 0.1667, 0.1109], ["Ga", 0.5, 0.5, 0.1109], ["Ga", 0.6667, 0.8333, 0.1109], ["Ga", 0.5, 0.0, 0.1109], ["Ga", 0.6667, 0.3333, 0.1109], ["Ga", 0.8333, 0.6667, 0.1109], ["Ga", 0.8333, 0.1667, 0.1109], ["N", 0.1667, 0.6667, 0.1246], ["N", 0.3333, 1.0, 0.1246], ["N", 0.1667, 0.1667, 0.1246], ["N", 0.3333, 0.5, 0.1246], ["N", 0.5, 0.8333, 0.1246], ["N", 0.5, 0.3333, 0.1246], ["N", 0.6667, 0.6667, 0.1246], ["N", 0.8333, 1.0, 0.1246], ["N", 0.6667, 0.1667, 0.1246], ["N", 0.8333, 0.5, 0.1246], ["N", 0.0, 0.8333, 0.1246], ["N", 1.0, 0.3333, 0.1246], ["Ga", 0.1667, 0.6667, 0.1663], ["Ga", 0.3333, 1.0, 0.1663], ["Ga", 0.1667, 0.1667, 0.1663], ["Ga", 0.3333, 0.5, 0.1663], ["Ga", 0.5, 0.8333, 0.1663], ["Ga", 0.5, 0.3333, 0.1663], ["Ga", 0.6667, 0.6667, 0.1663], ["Ga", 0.8333, 1.0, 0.1663], ["Ga", 0.6667, 0.1667, 0.1663], ["Ga", 0.8333, 0.5, 0.1663], ["Ga", 0.0, 0.8333, 0.1663], ["Ga", 1.0, 0.3333, 0.1663], ["N", 0.0, 0.5, 0.18], ["N", 0.1667, 0.8333, 0.18], ["N", 0.0, 0.0, 0.18], ["N", 0.1667, 0.3333, 0.18], ["N", 0.3333, 0.6667, 0.18], ["N", 0.3333, 0.1667, 0.18], ["N", 0.5, 0.5, 0.18], ["N", 0.6667, 0.8333, 0.18], ["N", 0.5, 0.0, 0.18], ["N", 0.6667, 0.3333, 0.18], ["N", 0.8333, 0.6667, 0.18], ["N", 0.8333, 0.1667, 0.18], ["Ga", 0.0, 0.5, 0.2218], ["Ga", 0.1667, 0.8333, 0.2218], ["Ga", 0.0, 0.0, 0.2218], ["Ga", 0.1667, 0.3333, 0.2218], ["Ga", 0.3333, 0.6667, 0.2218], ["Ga", 0.3333, 0.1667, 0.2218], ["Ga", 0.5, 0.5, 0.2218], ["Ga", 0.6667, 0.8333, 0.2218], ["Ga", 0.5, 0.0, 0.2218], ["Ga", 0.6667, 0.3333, 0.2218], ["Ga", 0.8333, 0.6667, 0.2218], ["Ga", 0.8333, 0.1667, 0.2218], ["N", 0.1667, 0.6667, 0.2354], ["N", 0.3333, 1.0, 0.2354], ["N", 0.1667, 0.1667, 0.2354], ["N", 0.3333, 0.5, 0.2354], ["N", 0.5, 0.8333, 0.2354], ["N", 0.5, 0.3333, 0.2354], ["N", 0.6667, 0.6667, 0.2354], ["N", 0.8333, 1.0, 0.2354], ["N", 0.6667, 0.1667, 0.2354], ["N", 0.8333, 0.5, 0.2354], ["N", 0.0, 0.8333, 0.2354], ["N", 1.0, 0.3333, 0.2354], ["H", 0.3333, 1.0, 0.2572], ["H", 0.1667, 0.1667, 0.2572], ["H", 0.3333, 0.5, 0.2572], ["H", 0.5, 0.8333, 0.2572], ["H", 0.6667, 0.6667, 0.2572], ["H", 0.6667, 0.1667, 0.2572], ["H", 0.8333, 0.5, 0.2572], ["H", 0.0, 0.8333, 0.2572], ["H", 1.0, 0.3333, 0.2572], ["O", 0.798, 0.2996, 0.8508], ["O", 0.8205, 0.195, 0.6399], ["Zr", 0.6638, 0.5861, 0.8444], ["O", 0.765, 0.1503, 0.8941], ["O", 0.7634, 0.7411, 0.688], ["Zr", 0.4007, 0.1921, 0.8338], ["Ge", 0.8583, 0.7913, 0.786], ["O", 0.1978, 0.8247, 0.9622], ["O", 0.4735, 0.3042, 0.7448], ["O", 0.8867, 0.8189, 0.7495], ["Zr", 0.8744, 0.8159, 0.8895], ["O", 0.6129, 0.594, 0.7501], ["O", 0.0253, 0.893, 0.8003], ["O", 0.233, 0.7611, 0.8866], ["Zr", 0.6483, 0.309, 0.7166], ["Zr", 0.1413, 0.6903, 0.9323], ["Ge", 0.3978, 0.5775, 0.8045], ["Ge", 0.4759, 0.6195, 0.7386], ["O", 0.042, 0.0051, 0.9089], ["O", 0.0976, 0.2798, 0.6357], ["O", 0.3515, 0.7061, 0.6388], ["O", 0.8276, 0.4019, 0.9045], ["O", 0.8493, 0.6292, 0.8633], ["O", 0.3427, 0.45, 0.9153], ["O", 0.4551, 0.0657, 0.8626], ["O", 0.5749, 0.3765, 0.9092], ["Ge", 0.4888, 0.3235, 0.6514], ["O", 0.5675, 0.9497, 0.785], ["Zr", 0.7996, 0.5226, 0.9324], ["O", 0.2034, 0.1848, 0.6798], ["O", 0.4785, 0.733, 0.8251], ["O", 0.709, 0.0143, 0.8377], ["Zr", 0.4021, 0.1009, 0.7641], ["O", 0.3144, 0.214, 0.8798], ["Ge", 0.3415, 0.8458, 0.6527], ["O", 0.208, 0.8599, 0.6367], ["O", 0.5356, 0.0347, 0.9628], ["O", 0.0374, 0.233, 0.9121], ["O", 0.1321, 0.7235, 0.8195], ["O", 0.8327, 0.4224, 0.6987], ["O", 0.098, 0.6416, 0.7172], ["Ge", 0.6258, 0.8811, 0.8129], ["O", 0.2429, 0.2218, 0.8238], ["Zr", 0.9632, 0.3348, 0.8885], ["Ge", 0.7962, 0.7805, 0.6524], ["Ge", 0.657, 0.6824, 0.9493], ["O", 0.1346, 0.205, 0.7376], ["O", 0.2284, 0.8736, 0.7618], ["O", 0.2793, 0.6181, 0.9581], ["O", 0.0244, 0.2115, 0.789], ["Zr", 0.6663, 0.0138, 0.9264], ["O", 0.2292, 0.4702, 0.8175], ["O", 0.8061, 0.944, 0.9155], ["O", 0.7491, 0.8594, 0.7938], ["Zr", 0.0575, 0.6801, 0.8597], ["O", 0.826, 0.6586, 0.636], ["O", 0.746, 0.4179, 0.7518], ["O", 0.3575, 0.1709, 0.6367], ["O", 0.7888, 0.2246, 0.7939], ["Ge", 0.9615, 0.0842, 0.9343], ["O", 0.092, 0.9037, 0.8666], ["O", 0.3025, 0.0719, 0.7266], ["O", 0.7453, 0.7851, 0.8578], ["O", 0.779, 0.6225, 0.8015], ["Ge", 0.0049, 0.3476, 0.6524], ["Zr", 0.7799, 0.8613, 0.7205], ["Ge", 0.4337, 0.3918, 0.8953], ["Zr", 0.6505, 0.2623, 0.8815], ["O", 0.3161, 0.0177, 0.8062], ["O", 0.3679, 0.1774, 0.9606], ["O", 0.6686, 0.3375, 0.9614], ["O", 0.0466, 0.3737, 0.6881], ["O", 0.5824, 0.349, 0.8499], ["O", 0.8362, 0.1322, 0.9564], ["O", 0.3673, 0.4782, 0.7171], ["Ge", 0.3849, 0.9297, 0.8895], ["O", 0.9693, 0.9531, 0.6431], ["O", 0.511, 0.5105, 0.8085], ["O", 0.9666, 0.5439, 0.9588], ["O", 0.7135, 0.6587, 0.9154], ["O", 0.9096, 0.0243, 0.6955], ["O", 0.8, 0.6673, 0.9642], ["Ge", 0.6989, 0.0967, 0.7676], ["O", 0.378, 0.6143, 0.7691], ["O", 0.0497, 0.505, 0.8634], ["O", 0.5053, 0.3273, 0.6885], ["O", 0.6339, 0.1491, 0.6898], ["Ge", 0.0506, 0.0274, 0.6779], ["O", 0.5073, 0.4762, 0.6377], ["Zr", 0.1911, 0.8512, 0.7158], ["O", 0.6789, 0.8228, 0.6374], ["Ge", 0.2233, 0.4548, 0.9386], ["O", 0.4963, 0.8794, 0.9041], ["O", 0.6448, 0.8267, 0.9607], ["O", 0.1132, 0.4921, 0.9176], ["Ge", 0.1931, 0.0382, 0.892], ["O", 0.5614, 0.139, 0.9167], ["O", 0.5732, 0.7899, 0.7252], ["Ge", 0.8228, 0.1897, 0.8288], ["Zr", 0.3116, 0.2749, 0.7153], ["O", 0.0062, 0.4891, 0.6368], ["O", 0.8259, 0.0814, 0.747], ["O", 0.5061, 0.2563, 0.7957], ["Ge", 0.9955, 0.464, 0.7127], ["O", 0.0693, 0.8915, 0.6927], ["O", 0.6402, 0.3023, 0.6382], ["O", 0.9952, 0.3757, 0.7444], ["O", 0.4912, 0.512, 0.8679], ["Ge", 0.6534, 0.1581, 0.6542], ["Ge", 0.1339, 0.2882, 0.8183], ["Ge", 0.1638, 0.8589, 0.7973], ["O", 0.3393, 0.8701, 0.6888], ["Ge", 0.0059, 0.2277, 0.7523], ["O", 0.1621, 0.3182, 0.9623], ["Ge", 0.5158, 0.1779, 0.9494], ["Zr", 0.6232, 0.4535, 0.7752], ["O", 0.9754, 0.6924, 0.9125], ["O", 0.5121, 0.5309, 0.9617], ["O", 0.5876, 0.1316, 0.7466], ["O", 0.515, 0.0021, 0.6375], ["O", 0.0071, 0.0103, 0.9618], ["O", 0.2941, 0.989, 0.9123], ["O", 0.9935, 0.2363, 0.8433]]}, "structure_after_r2scan": {"lattice_angstrom": [[9.567, 5.524, 0.0], [-9.567, 5.524, 0.0], [0.0, 0.0, 46.845]], "sites_fractional": [["Ga", 0.0014, 0.5007, 0.5982], ["Ga", 0.1687, 0.8333, 0.5989], ["Ga", 0.9999, 0.997, 0.6018], ["Ga", 0.1622, 0.3288, 0.599], ["Ga", 0.3333, 0.6684, 0.6005], ["Ga", 0.335, 0.1642, 0.5982], ["Ga", 0.5012, 0.4986, 0.5993], ["Ga", 0.6654, 0.8302, 0.5989], ["Ga", 0.4995, 0.9978, 0.5965], ["Ga", 0.6663, 0.3326, 0.5973], ["Ga", 0.8324, 0.664, 0.5979], ["Ga", 0.8356, 0.1679, 0.5981], ["N", 0.1673, 0.6664, 0.585], ["N", 0.3352, 0.9996, 0.5841], ["N", 0.165, 0.1621, 0.5864], ["N", 0.3316, 0.4989, 0.5872], ["N", 0.5012, 0.8321, 0.5849], ["N", 0.5011, 0.3326, 0.5843], ["N", 0.6648, 0.6644, 0.5845], ["N", 0.8361, 0.0009, 0.5866], ["N", 0.6679, 0.1656, 0.5852], ["N", 0.8329, 0.4976, 0.5851], ["N", 0.0017, 0.8343, 0.5859], ["N", 0.9982, 0.3323, 0.5841], ["Ga", 0.1672, 0.6669, 0.5437], ["Ga", 0.3332, 0.9999, 0.543], ["Ga", 0.1658, 0.1654, 0.5442], ["Ga", 0.3332, 0.5003, 0.5445], ["Ga", 0.5, 0.8324, 0.5435], ["Ga", 0.5, 0.3336, 0.5432], ["Ga", 0.6661, 0.6661, 0.5434], ["Ga", 0.8343, 0.0001, 0.5442], ["Ga", 0.667, 0.1666, 0.5431], ["Ga", 0.8336, 0.5, 0.5434], ["Ga", 0.0007, 0.8342, 0.544], ["Ga", 0.9999, 0.3335, 0.5431], ["N", 0.0, 0.5, 0.5298], ["N", 0.1667, 0.8333, 0.5298], ["N", 0.0, 0.0, 0.5298], ["N", 0.1667, 0.3333, 0.5298], ["N", 0.3333, 0.6667, 0.5298], ["N", 0.3333, 0.1667, 0.5298], ["N", 0.5, 0.5, 0.5298], ["N", 0.6667, 0.8333, 0.5298], ["N", 0.5, 0.0, 0.5298], ["N", 0.6667, 0.3333, 0.5298], ["N", 0.8333, 0.6667, 0.5298], ["N", 0.8333, 0.1667, 0.5298], ["Ga", 0.0, 0.5, 0.4881], ["Ga", 0.1667, 0.8333, 0.4881], ["Ga", 0.0, 0.0, 0.4881], ["Ga", 0.1667, 0.3333, 0.4881], ["Ga", 0.3333, 0.6667, 0.4881], ["Ga", 0.3333, 0.1667, 0.4881], ["Ga", 0.5, 0.5, 0.4881], ["Ga", 0.6667, 0.8333, 0.4881], ["Ga", 0.5, 0.0, 0.4881], ["Ga", 0.6667, 0.3333, 0.4881], ["Ga", 0.8333, 0.6667, 0.4881], ["Ga", 0.8333, 0.1667, 0.4881], ["N", 0.1667, 0.6667, 0.4744], ["N", 0.3333, 1.0, 0.4744], ["N", 0.1667, 0.1667, 0.4744], ["N", 0.3333, 0.5, 0.4744], ["N", 0.5, 0.8333, 0.4744], ["N", 0.5, 0.3333, 0.4744], ["N", 0.6667, 0.6667, 0.4744], ["N", 0.8333, 1.0, 0.4744], ["N", 0.6667, 0.1667, 0.4744], ["N", 0.8333, 0.5, 0.4744], ["N", 0.0, 0.8333, 0.4744], ["N", 1.0, 0.3333, 0.4744], ["Ga", 0.1667, 0.6667, 0.4326], ["Ga", 0.3333, 1.0, 0.4326], ["Ga", 0.1667, 0.1667, 0.4326], ["Ga", 0.3333, 0.5, 0.4326], ["Ga", 0.5, 0.8333, 0.4326], ["Ga", 0.5, 0.3333, 0.4326], ["Ga", 0.6667, 0.6667, 0.4326], ["Ga", 0.8333, 1.0, 0.4326], ["Ga", 0.6667, 0.1667, 0.4326], ["Ga", 0.8333, 0.5, 0.4326], ["Ga", 0.0, 0.8333, 0.4326], ["Ga", 1.0, 0.3333, 0.4326], ["N", 0.0, 0.5, 0.419], ["N", 0.1667, 0.8333, 0.419], ["N", 0.0, 0.0, 0.419], ["N", 0.1667, 0.3333, 0.419], ["N", 0.3333, 0.6667, 0.419], ["N", 0.3333, 0.1667, 0.419], ["N", 0.5, 0.5, 0.419], ["N", 0.6667, 0.8333, 0.419], ["N", 0.5, 0.0, 0.419], ["N", 0.6667, 0.3333, 0.419], ["N", 0.8333, 0.6667, 0.419], ["N", 0.8333, 0.1667, 0.419], ["Ga", 0.0, 0.5, 0.3772], ["Ga", 0.1667, 0.8333, 0.3772], ["Ga", 0.0, 0.0, 0.3772], ["Ga", 0.1667, 0.3333, 0.3772], ["Ga", 0.3333, 0.6667, 0.3772], ["Ga", 0.3333, 0.1667, 0.3772], ["Ga", 0.5, 0.5, 0.3772], ["Ga", 0.6667, 0.8333, 0.3772], ["Ga", 0.5, 0.0, 0.3772], ["Ga", 0.6667, 0.3333, 0.3772], ["Ga", 0.8333, 0.6667, 0.3772], ["Ga", 0.8333, 0.1667, 0.3772], ["N", 0.1667, 0.6667, 0.3635], ["N", 0.3333, 1.0, 0.3635], ["N", 0.1667, 0.1667, 0.3635], ["N", 0.3333, 0.5, 0.3635], ["N", 0.5, 0.8333, 0.3635], ["N", 0.5, 0.3333, 0.3635], ["N", 0.6667, 0.6667, 0.3635], ["N", 0.8333, 1.0, 0.3635], ["N", 0.6667, 0.1667, 0.3635], ["N", 0.8333, 0.5, 0.3635], ["N", 0.0, 0.8333, 0.3635], ["N", 1.0, 0.3333, 0.3635], ["H", 0.3333, 1.0, 0.3417], ["H", 0.1667, 0.1667, 0.3417], ["H", 0.3333, 0.5, 0.3417], ["H", 0.5, 0.8333, 0.3417], ["H", 0.6667, 0.6667, 0.3417], ["H", 0.6667, 0.1667, 0.3417], ["H", 0.8333, 0.5, 0.3417], ["H", 0.0, 0.8333, 0.3417], ["H", 1.0, 0.3333, 0.3417], ["Ga", 0.9955, 0.5057, 0.9979], ["Ga", 0.1708, 0.8351, 0.0001], ["Ga", 0.0009, 0.0025, 0.0002], ["Ga", 0.1669, 0.3333, 0.0012], ["Ga", 0.3261, 0.6599, 0.9979], ["Ga", 0.3347, 0.1688, 0.9996], ["Ga", 0.5005, 0.5025, 0.0008], ["Ga", 0.6639, 0.8358, 0.0012], ["Ga", 0.5012, 0.0008, 0.0016], ["Ga", 0.6692, 0.3366, 0.0019], ["Ga", 0.8333, 0.6709, 0.003], ["Ga", 0.835, 0.1639, 0.9964], ["N", 0.1643, 0.6638, 0.0135], ["N", 0.3354, 0.0029, 0.0141], ["N", 0.169, 0.1675, 0.0141], ["N", 0.3333, 0.501, 0.014], ["N", 0.493, 0.8291, 0.0128], ["N", 0.5012, 0.3362, 0.014], ["N", 0.6655, 0.6709, 0.0151], ["N", 0.8322, 0.0008, 0.0137], ["N", 0.6726, 0.1692, 0.0136], ["N", 0.8329, 0.503, 0.0145], ["N", 0.0038, 0.8363, 0.0136], ["N", 0.9965, 0.3358, 0.0113], ["Ga", 0.1663, 0.6657, 0.0549], ["Ga", 0.3334, 0.0005, 0.0554], ["Ga", 0.1675, 0.1668, 0.0554], ["Ga", 0.3334, 0.5007, 0.0553], ["Ga", 0.4981, 0.8319, 0.0551], ["Ga", 0.4998, 0.3336, 0.0555], ["Ga", 0.6661, 0.6672, 0.0561], ["Ga", 0.8333, 0.0008, 0.0552], ["Ga", 0.6686, 0.1671, 0.0552], ["Ga", 0.8339, 0.5002, 0.0558], ["Ga", 0.0014, 0.8344, 0.0553], ["Ga", 0.9984, 0.3336, 0.0541], ["N", 0.0, 0.5, 0.0691], ["N", 0.1667, 0.8333, 0.0691], ["N", 0.0, 0.0, 0.0691], ["N", 0.1667, 0.3333, 0.0691], ["N", 0.3333, 0.6667, 0.0691], ["N", 0.3333, 0.1667, 0.0691], ["N", 0.5, 0.5, 0.0691], ["N", 0.6667, 0.8333, 0.0691], ["N", 0.5, 0.0, 0.0691], ["N", 0.6667, 0.3333, 0.0691], ["N", 0.8333, 0.6667, 0.0691], ["N", 0.8333, 0.1667, 0.0691], ["Ga", 0.0, 0.5, 0.1109], ["Ga", 0.1667, 0.8333, 0.1109], ["Ga", 0.0, 0.0, 0.1109], ["Ga", 0.1667, 0.3333, 0.1109], ["Ga", 0.3333, 0.6667, 0.1109], ["Ga", 0.3333, 0.1667, 0.1109], ["Ga", 0.5, 0.5, 0.1109], ["Ga", 0.6667, 0.8333, 0.1109], ["Ga", 0.5, 0.0, 0.1109], ["Ga", 0.6667, 0.3333, 0.1109], ["Ga", 0.8333, 0.6667, 0.1109], ["Ga", 0.8333, 0.1667, 0.1109], ["N", 0.1667, 0.6667, 0.1246], ["N", 0.3333, 1.0, 0.1246], ["N", 0.1667, 0.1667, 0.1246], ["N", 0.3333, 0.5, 0.1246], ["N", 0.5, 0.8333, 0.1246], ["N", 0.5, 0.3333, 0.1246], ["N", 0.6667, 0.6667, 0.1246], ["N", 0.8333, 1.0, 0.1246], ["N", 0.6667, 0.1667, 0.1246], ["N", 0.8333, 0.5, 0.1246], ["N", 0.0, 0.8333, 0.1246], ["N", 1.0, 0.3333, 0.1246], ["Ga", 0.1667, 0.6667, 0.1663], ["Ga", 0.3333, 1.0, 0.1663], ["Ga", 0.1667, 0.1667, 0.1663], ["Ga", 0.3333, 0.5, 0.1663], ["Ga", 0.5, 0.8333, 0.1663], ["Ga", 0.5, 0.3333, 0.1663], ["Ga", 0.6667, 0.6667, 0.1663], ["Ga", 0.8333, 1.0, 0.1663], ["Ga", 0.6667, 0.1667, 0.1663], ["Ga", 0.8333, 0.5, 0.1663], ["Ga", 0.0, 0.8333, 0.1663], ["Ga", 1.0, 0.3333, 0.1663], ["N", 0.0, 0.5, 0.18], ["N", 0.1667, 0.8333, 0.18], ["N", 0.0, 0.0, 0.18], ["N", 0.1667, 0.3333, 0.18], ["N", 0.3333, 0.6667, 0.18], ["N", 0.3333, 0.1667, 0.18], ["N", 0.5, 0.5, 0.18], ["N", 0.6667, 0.8333, 0.18], ["N", 0.5, 0.0, 0.18], ["N", 0.6667, 0.3333, 0.18], ["N", 0.8333, 0.6667, 0.18], ["N", 0.8333, 0.1667, 0.18], ["Ga", 0.0, 0.5, 0.2218], ["Ga", 0.1667, 0.8333, 0.2218], ["Ga", 0.0, 0.0, 0.2218], ["Ga", 0.1667, 0.3333, 0.2218], ["Ga", 0.3333, 0.6667, 0.2218], ["Ga", 0.3333, 0.1667, 0.2218], ["Ga", 0.5, 0.5, 0.2218], ["Ga", 0.6667, 0.8333, 0.2218], ["Ga", 0.5, 0.0, 0.2218], ["Ga", 0.6667, 0.3333, 0.2218], ["Ga", 0.8333, 0.6667, 0.2218], ["Ga", 0.8333, 0.1667, 0.2218], ["N", 0.1667, 0.6667, 0.2354], ["N", 0.3333, 1.0, 0.2354], ["N", 0.1667, 0.1667, 0.2354], ["N", 0.3333, 0.5, 0.2354], ["N", 0.5, 0.8333, 0.2354], ["N", 0.5, 0.3333, 0.2354], ["N", 0.6667, 0.6667, 0.2354], ["N", 0.8333, 1.0, 0.2354], ["N", 0.6667, 0.1667, 0.2354], ["N", 0.8333, 0.5, 0.2354], ["N", 0.0, 0.8333, 0.2354], ["N", 1.0, 0.3333, 0.2354], ["H", 0.3333, 1.0, 0.2572], ["H", 0.1667, 0.1667, 0.2572], ["H", 0.3333, 0.5, 0.2572], ["H", 0.5, 0.8333, 0.2572], ["H", 0.6667, 0.6667, 0.2572], ["H", 0.6667, 0.1667, 0.2572], ["H", 0.8333, 0.5, 0.2572], ["H", 0.0, 0.8333, 0.2572], ["H", 1.0, 0.3333, 0.2572], ["O", 0.8009, 0.2933, 0.851], ["O", 0.8206, 0.1945, 0.6401], ["Zr", 0.6687, 0.581, 0.8444], ["O", 0.7692, 0.1474, 0.8947], ["O", 0.7619, 0.743, 0.6881], ["Zr", 0.4037, 0.1869, 0.8338], ["Ge", 0.8642, 0.7848, 0.7855], ["O", 0.1983, 0.8228, 0.9623], ["O", 0.4749, 0.2977, 0.7448], ["O", 0.8955, 0.8153, 0.749], ["Zr", 0.877, 0.8117, 0.8899], ["O", 0.6186, 0.589, 0.751], ["O", 0.0296, 0.8842, 0.8006], ["O", 0.2341, 0.7574, 0.8877], ["Zr", 0.6445, 0.2985, 0.7166], ["Zr", 0.1429, 0.6868, 0.9329], ["Ge", 0.4033, 0.568, 0.8052], ["Ge", 0.483, 0.6165, 0.7396], ["O", 0.0439, 0.0009, 0.9088], ["O", 0.1008, 0.284, 0.636], ["O", 0.3483, 0.7036, 0.6391], ["O", 0.8294, 0.399, 0.9045], ["O", 0.8515, 0.6219, 0.8637], ["O", 0.3454, 0.4489, 0.9146], ["O", 0.4562, 0.0607, 0.863], ["O", 0.5742, 0.3702, 0.9096], ["Ge", 0.4878, 0.3216, 0.6516], ["O", 0.5708, 0.9381, 0.7857], ["Zr", 0.8013, 0.519, 0.9325], ["O", 0.2032, 0.1849, 0.6803], ["O", 0.4919, 0.7225, 0.8259], ["O", 0.7149, 0.0073, 0.8381], ["Zr", 0.4, 0.0926, 0.7645], ["O", 0.3156, 0.2107, 0.8795], ["Ge", 0.3374, 0.8427, 0.6531], ["O", 0.2052, 0.8581, 0.6369], ["O", 0.5367, 0.033, 0.9629], ["O", 0.0412, 0.2298, 0.9128], ["O", 0.1379, 0.7167, 0.8203], ["O", 0.8268, 0.4131, 0.6978], ["O", 0.0866, 0.6373, 0.7173], ["Ge", 0.635, 0.8735, 0.8132], ["O", 0.2421, 0.211, 0.8233], ["Zr", 0.9659, 0.3304, 0.8892], ["Ge", 0.7949, 0.7817, 0.6525], ["Ge", 0.6573, 0.6791, 0.9492], ["O", 0.1373, 0.2073, 0.7385], ["O", 0.2295, 0.8661, 0.7619], ["O", 0.2825, 0.6175, 0.9584], ["O", 0.0263, 0.2142, 0.7894], ["Zr", 0.6682, 0.0105, 0.927], ["O", 0.2364, 0.4644, 0.8192], ["O", 0.8077, 0.9393, 0.9156], ["O", 0.7605, 0.8587, 0.7935], ["Zr", 0.0602, 0.6742, 0.8604], ["O", 0.8267, 0.6607, 0.6364], ["O", 0.7464, 0.4069, 0.7514], ["O", 0.3549, 0.1706, 0.6368], ["O", 0.7857, 0.2155, 0.7946], ["Ge", 0.963, 0.0792, 0.9343], ["O", 0.0951, 0.8989, 0.8668], ["O", 0.2967, 0.0666, 0.7273], ["O", 0.7512, 0.7802, 0.8574], ["O", 0.7827, 0.6161, 0.801], ["Ge", 0.0045, 0.3482, 0.6525], ["Zr", 0.7861, 0.8622, 0.7213], ["Ge", 0.4356, 0.3877, 0.8953], ["Zr", 0.6542, 0.259, 0.8816], ["O", 0.3189, 0.0101, 0.8064], ["O", 0.3704, 0.1762, 0.9607], ["O", 0.6701, 0.3358, 0.9615], ["O", 0.0466, 0.3743, 0.6882], ["O", 0.5846, 0.3424, 0.8499], ["O", 0.8373, 0.1282, 0.9567], ["O", 0.3743, 0.477, 0.7178], ["Ge", 0.3863, 0.9262, 0.89], ["O", 0.9676, 0.9553, 0.6432], ["O", 0.512, 0.4956, 0.8088], ["O", 0.9672, 0.5411, 0.9591], ["O", 0.714, 0.6545, 0.9154], ["O", 0.9113, 0.0272, 0.6963], ["O", 0.799, 0.6625, 0.9643], ["Ge", 0.6977, 0.0878, 0.7683], ["O", 0.3831, 0.6068, 0.7701], ["O", 0.0529, 0.4999, 0.864], ["O", 0.5035, 0.3212, 0.6886], ["O", 0.6302, 0.1398, 0.6899], ["Ge", 0.05, 0.0286, 0.678], ["O", 0.5104, 0.476, 0.638], ["Zr", 0.1838, 0.8471, 0.7161], ["O", 0.6773, 0.8238, 0.6375], ["Ge", 0.2289, 0.4542, 0.9388], ["O", 0.4965, 0.8759, 0.9051], ["O", 0.6467, 0.8244, 0.9606], ["O", 0.1145, 0.4882, 0.9184], ["Ge", 0.1952, 0.0347, 0.8919], ["O", 0.5648, 0.1361, 0.9167], ["O", 0.5804, 0.789, 0.7273], ["Ge", 0.8262, 0.1831, 0.8293], ["Zr", 0.3124, 0.2722, 0.7159], ["O", 0.0038, 0.4887, 0.637], ["O", 0.828, 0.0779, 0.7477], ["O", 0.5077, 0.2478, 0.7955], ["Ge", 0.9892, 0.4596, 0.7126], ["O", 0.0655, 0.8906, 0.6925], ["O", 0.6383, 0.2989, 0.6385], ["O", 0.9916, 0.3729, 0.7443], ["O", 0.4969, 0.5086, 0.868], ["Ge", 0.6524, 0.1547, 0.6543], ["Ge", 0.1367, 0.2824, 0.8189], ["Ge", 0.1679, 0.85, 0.7977], ["O", 0.333, 0.8651, 0.6893], ["Ge", 0.0062, 0.2276, 0.7527], ["O", 0.1706, 0.3192, 0.9627], ["Ge", 0.5175, 0.1765, 0.9491], ["Zr", 0.6272, 0.4456, 0.7754], ["O", 0.9766, 0.6884, 0.9127], ["O", 0.5114, 0.5295, 0.9618], ["O", 0.5852, 0.121, 0.7472], ["O", 0.5122, 0.9998, 0.6378], ["O", 0.0086, 0.007, 0.962], ["O", 0.2978, 0.989, 0.9125], ["O", 0.9966, 0.2298, 0.8439]]}, "definitions": "The barrier for holes is the channel's valence edge less the insulator's, and that for electrons is the insulator's conduction edge less the channel's. By our own rule, the glass's valence edge passes over one filled level for every 20 anions, which in oxides usually puts it 0.2 to 0.7 eV under the highest, and with nitrogen can put it further. Its conduction edge passes over up to as many empty levels that are spread over fewer than ten atoms.", "run_times": ["r²SCAN and HSE06 on the channel's crystal (4 atoms): 11 s on 16 vCPUs (Intel Xeon).", "melt, quench and vibrations of the glass with PET-MAD, 6 runs (105 atoms): 1,312 to 3,438 s each on 4 vCPUs (AMD EPYC, Intel Xeon).", "r²SCAN relaxation of the glass in the DFT code, 6 runs (105 atoms): 125 to 722 s each on 16 vCPUs (AMD EPYC, Intel Xeon).", "levels of the glass in the DFT code, once with HSE06 and twice with dielectric-dependent PBE0, 6 runs (105 atoms): 249 to 643 s each on 16 vCPUs (AMD EPYC, Intel Xeon).", "melt and quench of the insulator on the channel with PET-MAD, 10 runs (291 atoms): 781 to 3,903 s each on 16 vCPUs (AMD EPYC, Intel Xeon).", "r²SCAN relaxation of the stack in the DFT code, 10 runs (381 atoms): 329 to 921 s each on 16 vCPUs (AMD EPYC, Intel Xeon)."]}